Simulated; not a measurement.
{"defect": "a dangling bond on Si, backed by three O", "passivant": "Br", "place": "4.3 Å into the amorphous SiO₂ from interface 2, strained Si₀.₇₅Ge₀.₂₅(110) under SiO₂", "stack": "SiO₂ on strained Si₀.₇₅Ge₀.₂₅(110)", "series": ["one dangling bond's passivants (at H127, a dangling bond on Si, backed by three O) in a stack of SiO₂ on strained Si₀.₇₅Ge₀.₂₅(110), by the passivant", "Br on the dangling bonds in a stack of SiO₂ on strained Si₀.₇₅Ge₀.₂₅(110)", "Br, at the dangling bond that H127 leaves in a stack of SiO₂ on Si(110), and in stacks of the same bonding, by the channel's share of Ge"], "model": "The clean cell has 231 atoms and is 10.9 × 11.5 Å in the plane. It repeats 19 Å of Si₀.₇₅Ge₀.₂₅ and 12 Å of amorphous SiO₂, with no vacuum. In the plane the Si₀.₇₅Ge₀.₂₅ has r²SCAN's lattice constant of Si (a = 5.444 Å). The alloy has its share of Ge in each plane, at random, but its atoms that bond to the film's anions are all Si, and so are those that bear H. Its band edges are those of a 16-atom cell, which in r²SCAN lay within 0.06 eV (about 10% of the gap) of the mean of six random 64-atom ones. The film is one small, fully bonded network of about 2.3 g/cm³, which stands in for the glass. The channel's atoms with one, two and three bonds to O number 10, 1 and 0 at interface 1, and 10, 0 and 0 at interface 2. The cell has the bonds of a model of SiO₂ on Si(110). That is one of 48 networks that were annealed by switching bonds under a model of springs, with six H atoms on chosen sorts of site. The learned potential PET-MAD relaxed the lowest, and r²SCAN chose among eight for a low energy, a clean gap, a small field in the channel and a usual density. The cell was aged until 47 anneals and pushes with PET-MAD proposed nothing that r²SCAN put 0.01 eV lower. r²SCAN then relaxed its atoms and its period. A real interface has many local structures, and this is only one.", "method": "Plane-wave PAW DFT in our DFT code, with waves that fade out about a cutoff of 510 eV and end at 561, the one k-point (¼, ¼, ¼) and 0.01 eV of Gaussian smearing. The meta-GGA r²SCAN and the screened hybrid HSE06 each relaxed all the atoms, at a fixed lattice. The learned potential PET-MAD, which knows no charge, relaxed 22 starts of the bare defect and 38 with the passivant, and proposed their forms. Rough neutral single points, and then the relaxed states' orbitals, suggested which charges could be stable with the Fermi level between about -1.6 and 2.5 eV on HSE06's scale below. No charge past ±4 was tried, nor past ±2 in a cell that differs from the clean one only by an O atom or an added H. r²SCAN relaxed the likeliest forms, and any that were built by rule, with the charge +1, 0 or −1 when bare and 0 with the passivant. In each charge that the passivated one held, it also relaxed any new form among the lowest two that another learned potential found from those forms and 32 or more distortions. For the passivated defect that search had two rounds, whose starts and forms are counted together, repeats included. The second had more and other distortions, and handed up to twice as many forms to r²SCAN. HSE06 relaxed the lowest of them, and further starts. Each charge's lowest state was then solved again with a free spin and a search for lower electronic states. A charge counts only if it stays at the defect, and its periodic images are removed by this study's own solution of Komsa and Pasquarello's model for layered dielectrics. The single points are only of the charges that HSE06 holds. So small a cell can't show a shallow level. A layer's band edges are calculated apart, in the same functional on a k-mesh, and lined up by the potential at its inner atoms. They are the bulk material's, and lack a thin layer's confinement, though a monolayer's are those of the lone sheet. A crystal's have r²SCAN's shift from spin–orbit coupling, which nothing else has, and a glass's lie in the tails of its bands. No energy has vibrations or temperature.", "known_errors": "Against 10 measured activation energies of H₂'s reaction with dangling bonds and of the H's loss, with zero-point terms, HSE06 was 0.35 eV off on average (16% of their size). That missed our marks, but beat predicting no change between like cases. The others' mean misses were: HISS 0.36 eV (17%), r²SCAN 0.39 eV (18%). At the Si and Ge of a channel, its barriers counted from H₂ in the gas were on average 0.33 eV too low (21%), and its energies to free an H atom 0.48 eV too high (18%). Some of the measured barriers count from H₂ dissolved in the oxide, which could move that first error by 0.1 eV (6%) either way. Those are all in Si, SiGe, SiC or SiO₂, and no other material's, passivant's or step's energy was checked. r²SCAN's anharmonic X–H stretches were on average 2.6% from 12 measured ones, some of them on free surfaces. That failed our check, as it did no better between like cases than predicting no change. Against 10 measured levels of dangling bonds at Si and SiC under SiO₂, HSE06 was 0.58 eV off on average (28% of the gap). That failed our check, as it did no better between like cases than predicting no change. On Si its +1/0 levels were on average 0.31 eV too low (28%), and its 0/−1 levels 0.13 eV too high (12%). On SiC those of a C adatom over a second-layer C, which may not be the measured centre, were 2.01 eV too high (62%). Against 46 measured levels of main-group defects in bulk crystals, placed in the middle of such stacks' channels, HSE06 gave a value for 43, and was 0.13 eV off on average (7% of the gap). That missed our marks, but beat predicting no change between like cases. Against 24 measured levels of transition metals placed likewise, HSE06 was 0.18 eV off on average (13% of the gap). That passed our check. Against 9 measured levels in insulators, which are less surely assigned, HSE06 gave a value for 7, and was 0.54 eV off on average (8% of the insulator's calculated gap), mostly too low. That missed our marks, but beat predicting no change between like cases. Against 36 measured valence offsets at insulators, HSE06 was 0.73 eV off on average (36% of their size), mostly too low. That missed our marks, but beat predicting no change between like cases. HSE06's isotropic hyperfine couplings were a median of 22% from 9 measured ones. That missed our marks, but beat predicting no change between like cases. A 4×4 k-mesh moved r²SCAN's formation energies of seven defects by up to 0.03 eV (about 1%) in a stack on Si that is 12 Å wide, and a Si vacancy's by 0.18 eV (about 5%) in one of 11 Å. The search for forms had one round unless the method says two, and it can miss a lower one, above all in a glass. After one round, a harder search put some charge over 0.1 eV lower in r²SCAN in 18 of 70 random defects, by 0.55 eV on average (19% of those formation energies) and up to 1.3. After two, a third round did so in 8 of 50 others, by 0.47 eV on average (23% of those formation energies) and up to 1.0. A state with fewer than two unpaired electrons had our DFT code's light search for lower electronic states, and its standard one lowered none of 180 such states. In 139 defects, VASP's r²SCAN levels on the same structures differed by 0.02 eV on average (0.8% of the first layer's HSE06 gap). In 73 cases drawn at random, a wider search from another seed found a passivated form over 0.1 eV lower in r²SCAN for 21, by up to 3.44 eV (74% of its binding energy). In 69 cases, VASP's r²SCAN binding energy on the same structures differed by 0.03 eV on average (0.5%).", "notes": ["The stack was built round an H atom at this site, so a larger passivant may have less room than one that was there as the insulator grew.", "In each charge the search preferred forms in which the passivant stays as a cap on that atom. One with other bonds can be lower.", "Bare: In r²SCAN the search found a lower electronic state for charge −1, whose energy is given without a relaxation of its own.", "Bare: The defect may have further levels in its own layer's wider gap, since a charge whose orbital lies in the bands of Si₀.₇₅Ge₀.₂₅ can't be kept on it here.", "Bare: At a level outside the gap of Si₀.₇₅Ge₀.₂₅, one of the two charges would in time give its carrier to those bands. It stays at the defect here, since this thin cell's gap is wider or its own atoms hold it.", "With the passivant: No other charge was run, as no form had an orbital at the defect that could take one in that range. This cell can't show a shallow level.", "With the passivant: The defect may have further levels in its own layer's wider gap, since a charge whose orbital lies in the bands of Si₀.₇₅Ge₀.₂₅ can't be kept on it here.", "Bare: In a separate study of the same states, a cell of twice the area moved HSE06's level +1/0 by -0.12 eV (13% of the gap). So the levels aren't converged to better than that."], "conventions": "Edges, levels and orbitals count from each functional's own valence edge of Si₀.₇₅Ge₀.₂₅, where that layer comes nearest to the bare defect. A built-in field makes that edge vary with depth, which moves any energy that changes the charge. A binding energy is what it takes to remove the passivant, and a reaction energy is negative where passivation gives energy off. An energy at an edge or at mid-gap has the Fermi level there in Si₀.₇₅Ge₀.₂₅, and each defect in its lowest held charge. Atoms keep their numbers in the clean stack, added ones follow those, and z runs across the layers. Each near atom is at its periodic image nearest the defect, so a bond may cross the cell's edge. An IAO charge is an atom's charge in our DFT code's intrinsic atomic orbitals.", "band_edges_eV": {"HSE06": {"Si₀.₇₅Ge₀.₂₅": {"valence": 0.0, "conduction": 0.9}, "amorphous SiO₂": {"valence": -3.86, "conduction": 3.61}}, "HISS": {"Si₀.₇₅Ge₀.₂₅": {"valence": 0.0, "conduction": 1.16}, "amorphous SiO₂": {"valence": -4.38, "conduction": 4.16}}, "TASK": {"Si₀.₇₅Ge₀.₂₅": {"valence": 0.0, "conduction": 0.82}, "amorphous SiO₂": {"valence": -3.62, "conduction": 4.88}}, "r²SCAN": {"Si₀.₇₅Ge₀.₂₅": {"valence": 0.0, "conduction": 0.55}, "amorphous SiO₂": {"valence": -3.26, "conduction": 3.1}}, "G₀W₀ from HSE06, in the bulk crystal, on HSE06's scale, with no like correction to the defect's levels": {"known_error": "G₀W₀'s edges aren't shown to be better than the hybrids'. It has no vertex terms or vibrations, its gap of Si is 1.41 eV, or 26% over the 1.12 measured at room temperature, and a start from r²SCAN made seven crystals' gaps 6 to 15% narrower.", "Si₀.₇₅Ge₀.₂₅": {"valence": -0.55, "conduction": 0.61}}}, "binding_energy_eV": {"against a free Br atom": {"with both in charge 0": {"HSE06": 3.76, "HISS": 3.89, "r²SCAN": 3.96}, "at the valence edge": {"HSE06": 3.19, "HISS": 3.1, "r²SCAN": 3.67}, "at mid-gap": {"HSE06": 3.64, "HISS": 3.68, "r²SCAN": 3.94}, "at the conduction edge": {"HSE06": 3.76, "HISS": 3.89, "r²SCAN": 3.96}}}, "reaction_energy_at_mid-gap_eV": {"exchanging atoms with Br₂ molecules": {"HSE06": -2.5, "HISS": -2.62, "r²SCAN": -2.79}, "from HBr, giving off 1/2 H₂": {"HSE06": -1.96, "HISS": -2.05, "r²SCAN": -2.26}}, "effect on the gap of Si₀.₇₅Ge₀.₂₅": {"bare, it has a deep level in the gap; with the passivant, it is neutral across the gap": ["HSE06", "HISS", "r²SCAN"]}, "lowest_held_charges_as_the_Fermi_level_rises_through_that_gap": {"bare": {"HSE06": ["+1", "0"], "HISS": ["+1", "0"], "TASK": ["0"], "r²SCAN": ["+1", "0"]}, "passivated": {"HSE06": ["0"], "HISS": ["0"], "r²SCAN": ["0"]}}, "charge_transition_levels_eV": {"bare": {"0/−1": {"HSE06": 1.73, "HISS": 2.1, "TASK": 1.83, "r²SCAN": 1.35}}, "passivated": "No deep level was found."}, "agreement_of_the_functionals": {"spread_of_the_binding_energy_at_mid-gap": "0.30 eV, or 8% of HSE06's binding energy", "all_give_the_reaction_with_the_elements_one_sign": true, "all_give_one_effect_on_the_gap": true}, "bare_at_mid-gap_in_HSE06": [{"charge": "+1", "net_spin_moment_mu_B": 0, "atoms": [{"atom": "Si126", "bonds_angstrom": {"O208": 1.567, "O204": 1.585, "O172": 1.593, "O168": 1.815}, "bond_angles_degrees": [101.8, 105.2, 109.5, 112.2, 113.9, 114.4], "iao_charge": 1.84, "iao_charge_in_the_clean_stack": 1.58}], "new_bonds_angstrom": {"Si126–O168": 1.81}, "largest_move_of_a_host_atom_angstrom": {"within 5 Å": 1.83, "beyond": 0.72}, "included_correction_for_periodic_images_eV": 0.11}], "passivated_in_HSE06": [{"charge": "0", "net_spin_moment_mu_B": 0, "atoms": [{"atom": "Br232", "bonds_angstrom": {"Si126": 2.155}, "iao_charge": -0.2}, {"atom": "Si126", "bonds_angstrom": {"O208": 1.584, "O172": 1.596, "O204": 1.618, "Br232": 2.155}, "bond_angles_degrees": [105.4, 108.5, 109.7, 109.8, 110.4, 112.8], "iao_charge": 1.61, "iao_charge_in_the_clean_stack": 1.58}], "new_bonds_angstrom": {"Si126–Br232": 2.15}, "largest_move_of_a_host_atom_angstrom": {"within 5 Å": 0.66, "beyond": 0.27}, "localised_orbitals": [{"eV": -2.95, "spin": "both", "filling": 1.0, "share_on_the_near_atoms": 0.85, "largest_shares": {"Br232": 0.69}}, {"eV": -2.93, "spin": "both", "filling": 1.0, "share_on_the_near_atoms": 0.5, "largest_shares": {"Br232": 0.4}}, {"eV": -2.92, "spin": "both", "filling": 1.0, "share_on_the_near_atoms": 0.4, "largest_shares": {"Br232": 0.32}}], "included_correction_for_periodic_images_eV": 0.0, "near_atoms_angstrom": {"Si126": [0.4, -0.93, 0.38], "Br232": [-0.4, 0.93, -0.38], "O208": [-0.81, -1.86, 0.8], "O172": [1.21, -0.65, 1.73], "O204": [1.29, -1.67, -0.75], "O194": [0.68, -0.49, -2.99], "Si139": [0.89, -1.9, -2.3], "Si147": [-2.29, -2.44, 0.69], "O164": [1.8, 2.77, 1.01], "O215": [-3.24, -1.42, -0.14], "O210": [-0.52, -2.7, -2.4], "Si143": [2.63, -0.75, 2.43], "O196": [-2.6, 1.54, 2.14], "O218": [-0.41, 2.87, 2.47], "O206": [-1.09, 3.33, -1.72], "O162": [-3.15, 2.64, -0.23], "O180": [0.2, 1.95, -3.68], "O199": [3.37, -2.13, 2.04], "Si158": [-2.56, 3.76, -1.21]}}], "run_times": ["r²SCAN relaxation in our DFT code, 9 runs (230 to 231 atoms): 51 to 594 s each on 16 vCPUs (AMD EPYC, Intel Xeon).", "search of the defect's forms with the learned potential PET-MAD, 3 runs (230 to 231 atoms): 234 to 583 s each on 16 vCPUs (AMD EPYC).", "r²SCAN single point with a search for lower states in our DFT code, 4 runs (230 to 231 atoms): 155 to 1,405 s each on 16 vCPUs (AMD EPYC, Intel Xeon).", "r²SCAN rough single points on the proposed forms in our DFT code, 4 runs (230 to 231 atoms): 26 to 93 s each on 16 vCPUs (AMD EPYC, Intel Xeon, Intel Xeon 6975P-C).", "HSE06 relaxation in our DFT code (231 atoms): 279 s on 16 vCPUs (AMD EPYC).", "HSE06 single point with a search for lower states in our DFT code, 4 runs (230 to 231 atoms): 31 to 43 s each on one H200.", "HSE06 relaxation in our DFT code, 3 runs (230 atoms): 14 to 30 s each on one H200.", "HISS single point with a search for lower states in our DFT code, 4 runs (230 to 231 atoms): 48 to 75 s each on one H200.", "TASK single point with a search for lower states in our DFT code, 4 runs (230 to 231 atoms): 124 to 415 s each on 16 vCPUs (AMD EPYC, Intel Xeon).", "r²SCAN relaxation in our DFT code, 2 runs (231 atoms): 13 to 15 s each on one H100.", "relaxations with a learned potential, and not DFT, 2 runs (231 atoms): 6 to 12 s each on one shared H100.", "r²SCAN single point with a search for lower states in our DFT code (231 atoms): 12 s on one H100.", "HSE06 relaxation in our DFT code (231 atoms): 16 s on one H100.", "HSE06 single point with a search for lower states in our DFT code (231 atoms): 34 s on one H100.", "HISS single point with a search for lower states in our DFT code (231 atoms): 50 s on one H100."]}